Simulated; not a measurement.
{"formula": "Y3FeAlS7", "space_group": "P6_3", "property": "band gap and magnetic moments under pressure", "method": {"name": "r²SCAN, from cells of slightly less and more volume with the shape and atoms relaxed, at 0 K", "program": "dft", "known_error": "In our tests of r²SCAN on nine mostly stiff crystals without moments, the gap's dE/d ln V was on average 1.0 eV from the measured one and its dE/dP 7 meV per GPa, though a soft crystal's error per GPa can be many times that, and those tests say nothing of a magnet's slopes."}, "notes": ["The remaining notes are on the crystal's structure and ground state.", "r²SCAN can choose the wrong magnetic order, or give one to a crystal that really has none."], "caution": "Some of these results are doubtful; see the notes after them.", "structure": {"cell": {"a": 9.622, "c": 6.144}, "sites": [["Y", "6c", 0.153, 0.3779, 0], ["Fe", "2a", 0, 0, 0.3289], ["Al", "2b", "1/3", "2/3", 0.4247], ["S", "2b", "1/3", "2/3", 0.7878], ["S", "6c", 0.0917, 0.5709, 0.2698], ["S", "6c", 0.1021, 0.2375, 0.5885]], "relaxed_in": "r²SCAN", "starting_structure": "a calculated one from the Materials Project"}, "values": {"gap_slope_with_pressure_meV_per_GPa": -17.6, "gap_slope_with_log_volume_eV": 1.16, "least_direct_gap_slope_with_log_volume_eV": 0.37, "log_moment_slope_with_log_volume": 0.16, "hydrostatic_bulk_modulus_GPa": 66.0}, "ground_state": {"method": "r²SCAN", "program": "dft", "energy_above_hull_meV_per_atom": 18, "band_gap_eV": 0.71, "magnetic_order": "antiferromagnetic", "kind_of_order_is_decided_in_this_method": false}, "notes_on_the_results": {"notes": ["With 2% less and more volume (steps of 0.02 in ln V), and the shape and atoms relaxed, in the same magnetic order, the pressure changes by +1.39 and −1.25 GPa, which is a bulk modulus of 66.0 GPa. Each 1% of volume changes a by 0.34% and c by 0.32%.", "The r²SCAN gap changes by −24 meV when squeezed and by +22 meV when stretched, so dE/d ln V is 1.16 eV and dE/dP is −17.6 meV per GPa.", "The least direct gap changes by −8 meV when squeezed and by +7 meV when stretched, so its dE/d ln V is 0.37 eV and its dE/dP is −5.7 meV per GPa.", "The integral of the spin density's size, which is 0.31 μB per atom, changes by −0.32% when squeezed and by +0.30% when stretched, so d ln m/d ln V is 0.16.", "A slope of under 1 eV in the volume is within the method's error, so even its sign is unsure.", "The remaining notes are on the crystal's structure and ground state.", "The magnetic order is undecided, since the states that were compared may fill their orbitals differently.", "A distortion to a lower symmetry strains the crystal by up to 0.5% and shifts atoms by up to 0.04 Å, which is averaged out in the structure that is given.", "Without a U, the gap in r²SCAN of a compound with moments on an open d shell can be several times too narrow."]}, "run_times": {"this_property": ["r²SCAN relaxation in a fixed cell, 9 runs (24 atoms, 80 k-points, spin-polarised): from 2.1 min (1 step) to 7.1 min (5 steps) on 16 vCPUs, summing to 32 min.", "r²SCAN single point with band energies, 3 runs (24 atoms, 80 k-points, bands at 101 k-points, spin-polarised): 67 to 76 s each on 16 vCPUs (AMD EPYC), summing to 3.5 min.", "Together these used 9.5 vCPU-hours."]}}